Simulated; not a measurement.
{"formula": "SnO2", "space_group": "P4_2/mnm", "property": "the gap and the moments in a hybrid functional", "method": {"name": "a hybrid functional, starting from the crystal as relaxed in r²SCAN", "program": "dft", "settings": {"hybrid": "r2SCAN0"}, "run_in": "r²SCAN0", "as_run": ["The DFT code calculated the crystal as relaxed in r²SCAN, with no atom moved, in r²SCAN0, which has 25% exact exchange at every range, with the rest of exchange and correlation from r²SCAN."], "in_general": "Bands and any moments are made self-consistent in the hybrid from the ground state's magnetic order, with atoms held and without spin–orbit coupling. The less a crystal screens, the more exact exchange it needs. In our tests against 125 nonmagnetic solids' measured gaps, HSE06 was mostly nearer where PBE0 gave under 5 eV, which averaged 0.5 too wide. PBE0 was nearer above. Beyond 6.5 eV both fell short. The DFT code gives the levels and the moments, and our own scripts find the band edges among them."}, "notes": ["The DFT code calculated the crystal as relaxed in r²SCAN, with no atom moved, in r²SCAN0, which has 25% exact exchange at every range, with the rest of exchange and correlation from r²SCAN."], "values": {"band_gap_by_r²SCAN0_in_eV": 4.03}, "structure": {"cell": {"a": 4.76, "c": 3.201}, "sites": [["Sn", "2a", 0, 0, 0], ["O", "4f", 0.3059, 0.3059, 0]], "relaxed_in": "r²SCAN", "starting_structure": "a measured one from the Crystallography Open Database"}, "notes_on_the_results": {"notes": ["Band gap (r²SCAN0): 4.03 eV, direct, at Γ. r²SCAN's own gap is 1.77 eV, and direct."]}, "run_times": {"this_calculation": ["r²SCAN0 single point (6 atoms, 175 k-points): 9 s on 16 vCPUs (Intel Xeon)."]}}